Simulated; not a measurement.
{"formula": "AuIn5Se8", "space_group": "P-42m", "property": "relaxed structure and formation energy", "method": {"name": "r²SCAN+rVV10", "program": "dft", "known_error": "On compounds with a large volume per atom in our tests, it missed measured formation enthalpies by 0.06 eV per atom and volumes by 1.7% on average. Its competing phases and elements may have used any of our builds. Put on one zero, their energies agreed within 0.13 meV per atom in nine of ten, but about one magnetic run in fifty ended in another state."}, "notes": ["A learned potential took the relaxation's first steps, and DFT finished it. No distortion of lower symmetry was looked for, except any that an order of spins or orbitals brings, so the crystal may be unstable against one.", "The values with spin–orbit coupling rest on a further run, with no atom moved. All the others leave it out.", "The hull is built from a list of measured and predicted phases of these elements, in the same method. Most of those were relaxed by a learned potential and then loosely by DFT, which in a few left the potential's cell as it was.", "In our tests the cohesive energies of 22 transition metals missed by 0.4 eV per atom on average, and a compound carries its elements' errors in proportion.", "A label such as In1 counts that element's sites, in the structure's order.", "The formation energy is relative to fcc Au, fcc In and trigonal Se."], "caution": "Some of these results are doubtful; see the notes after them.", "structure": {"cell": {"a": 5.794, "c": 11.662}, "sites": [["Au", "1a", 0, 0, 0], ["In", "1b", 0.5, 0.5, 0.5], ["In", "4m", 0, 0.5, 0.2433], ["Se", "4n", 0.2245, 0.2245, 0.3875], ["Se", "4n", 0.2757, 0.2757, 0.8876]], "relaxed_in": "r²SCAN+rVV10", "before_relaxation": {"source": "a calculated one, made by putting other elements into a structure from the Materials Project or the Crystallography Open Database and relaxing it with the learned potential PET-OMat", "space_group": "P-42m", "cell": {"a": 5.906, "c": 12.08}, "sites": [["Au", "1a", 0, 0, 0], ["In", "1b", 0.5, 0.5, 0.5], ["In", "4m", 0, 0.5, 0.2467], ["Se", "4n", 0.2281, 0.2281, 0.3876], ["Se", "4n", 0.2668, 0.2668, 0.8813]]}}, "values": {"formation_energy_eV_per_atom": -0.582, "energy_above_hull_meV_per_atom": 26, "cohesive_energy_eV_per_atom": 3.34, "band_gap_eV": 0.41, "gap_is_direct": false, "least_direct_gap_eV": 0.49, "density_g_per_cm3": 5.95, "volume_Å3_per_atom": 27.96, "magnetic_order": "none", "formation_energy_with_spin_orbit_eV_per_atom": -0.579, "band_gap_with_spin_orbit_eV": 0.38, "least_direct_gap_with_spin_orbit_eV": 0.44, "dimensions_of_bonding": 3, "is_polar": false, "nearest_neighbours_Å": {"In–Se": 2.56, "Au–Se": 2.61}, "neighbours": {"Au": "4 Se at 2.61 Å [AuSe₄ tetrahedron, angles 105 to 120°]", "In1": "4 Se at 2.61 Å [InSe₄ tetrahedron, angles 105 to 120°]", "In2": "4 Se (2 at 2.56 and 2 at 2.66 Å) [InSe₄ tetrahedron, angles 102 to 112°]", "Se1": "3 In (1 at 2.61 and 2 at 2.66 Å)", "Se2": "2 In at 2.56 Å and 1 Au at 2.61 Å"}, "lowest_mixture_of_other_formulas": [{"formula": "In2Se3", "space_group": "I4_1/amd", "share_of_atoms": 0.893, "formation_energy_eV_per_atom": -0.674, "structure_is_by_analogy": true}, {"formula": "AuSe", "space_group": "C2/m", "share_of_atoms": 0.071, "formation_energy_eV_per_atom": -0.088, "structure_is_from": "the Materials Project"}, {"formula": "Au", "share_of_atoms": 0.036}], "energy_above_that_mixture_meV_per_atom": 26}, "notes_on_the_results": {"notes": ["With a gap as narrow as this crystal's, r²SCAN+rVV10 can put the wrong valley lowest, as it does in Ge.", "Through its 4 Se, Au shares corners with 8 In. Through its 4 Se, In1 shares corners with 8 In (In–Se–In 104°). Through its 4 Se, In2 shares corners with 2 Au and 6 In (In–Se–In 101 to 106°).", "Another structure of this formula, one built by analogy with a form of AgIn₅Se₈, in space group C2, lies 1 meV per atom below the crystal, which counts as a tie, and has nearly the same volume.", "The relaxed crystal is itself among the listed phases, one built by analogy with a form of AgIn₅Se₈.", "No moments survive from a start with parallel spins.", "The band gap is indirect, from A to Γ. The least direct gap lies at Γ.", "In r²SCAN+rVV10, a gap as narrow as this crystal's is often half the real one, or less."]}, "run_times": {"relaxation_and_ground_state": ["The learned potential PET-MAD, first guess at the structure, which DFT may not use (14 atoms): 15 s on 4 vCPUs (AMD EPYC).", "r²SCAN+rVV10 single point, 4 runs (14 atoms): from 14 s (36 k-points) to 31 s (128 k-points) on 4 vCPUs (AMD EPYC), summing to 90 s.", "r²SCAN+rVV10 relaxation (14 atoms, 75 k-points, 6 steps): 19 s on 16 vCPUs (AMD EPYC).", "r²SCAN+rVV10 single point with band energies (14 atoms, 64 k-points, bands at 59 k-points): 26 s on 16 vCPUs (AMD EPYC).", "r²SCAN+rVV10 single point with band energies (14 atoms, 64 k-points, bands at 6 k-points): 22 s on 4 vCPUs (AMD EPYC).", "r²SCAN+rVV10+SOC single point with band energies (14 atoms, 36 k-points, bands at 11 k-points): 33 s on 16 vCPUs (AMD EPYC).", "Together these used 29 vCPU-minutes."]}}